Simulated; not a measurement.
{"material": "amorphous Al₅₀La₃₀Y₁₃Ti₇ oxide", "nominal_atomic_percent": {"Al": 19.72, "La": 11.83, "O": 60.55, "Ti": 2.76, "Y": 5.13}, "how_its_cells_were_made": "The learned potential PET-MAD-S 1.6 cooled 6 melts of about 98 atoms (starting temperature 3400 to 3900 K) at 74 to 86 K/ps, with its pressure corrected to DFT's, to 45% of their starting temperature, and then to 300 K in a few ps. VASP, in r²SCAN+rVV10 without spin, then relaxed each glass's atoms and volume at 0 K. Springs kept the hot anions from pairing. So fast a quench leaves more disorder than a real glass has, and the composition may really crystallise or unmix.", "cells": 6, "density": {"method": "The volume that VASP's r²SCAN+rVV10 gave after the learned potential's quench.", "known_error": "It was 4% from the measured density (root mean square) in 45 oxide glasses and dense films.", "g_per_cm3": 4.61}, "thermal_conductivity": {"method": "Calculated by the harmonic theory of Allen and Feldman, in r²SCAN+rVV10 without spin, by our plane-wave PAW DFT code. That relaxed each cell's atoms again at its volume, to 0.003 eV/Å, and found its force constants by perturbation theory, at 500 eV and Γ. They were interpolated to 4×4×4 wavevectors, with the long-ranged forces of the Born charges. A mode's diffusivity sums its couplings to the others by the heat flux, and we gave that sum's delta function a Gaussian's standard deviation of 1.2 meV, which is four spacings of the lower half of the modes. The modes have Bose–Einstein statistics, and the structure is frozen at every temperature. Anharmonicity, the long free paths of sound waves, any electrons' heat and a film's interfaces are left out.", "known_error": "It usually reads low, and it failed its check on films. For about 55 bulk oxide glasses at room temperature, it gave a median 0.8 of the measured value, and 0.65 to 1.1 for eight in ten. About a quarter of those were measured as diffusivities, which we multiplied by our own heat capacities. For 19 oxide and nitride films the median was 0.8 too, but that range was 0.5 to 1.6, and it predicted the changes between one laboratory's films no better than assuming none. In–Zn and In–Ga–Zn oxides read 0.45 to 0.75, and no oxide of Hf or Zr could be checked. Other temperatures are nearly unchecked, and the cold values can be much lower still, as Si₃N₄'s was at 100 K.", "numerical_tests": "In tests on three to fourteen oxide cells each, other k-points, a higher cutoff or HSE06 moved the value at 300 K by under 2%. Twice the atoms moved Al₂O₃'s by 2%, and SiO₂'s by −1 ± 8%. VASP's force constants, with our own sum, agreed within 3% in two cells.", "cautions": ["Some of these results are doubtful; see the notes after them."], "at_300_k_w_per_m_k": 0.846, "its_standard_error_over_the_cells": 0.02, "by_cell_at_300_k_w_per_m_k": {"1": 0.834, "2": 0.856, "3": 0.778, "4": 0.875, "5": 0.814, "6": 0.917}, "thermal_diffusivity_at_300_k_mm2_per_s": 0.377, "by_temperature_w_per_m_k": {"100 K": 0.406, "150 K": 0.574, "200 K": 0.696, "250 K": 0.783, "300 K": 0.846, "400 K": 0.925, "500 K": 0.969, "600 K": 0.997}, "notes_on_the_results": {"cautions": ["In cell 2, some interpolated modes away from Γ are imaginary, and are left out."]}}, "minimum_thermal_conductivity": {"method": "Cahill and Pohl's formula, for comparison, with the speeds of sound from Voigt's averages of VASP's r²SCAN+rVV10 elastic constants. For those a learned potential proposed how the ions follow a strain.", "known_error": "For about 75 oxides and nitrides, the value at 300 K was a median 1.0 times the measured one, and 0.7 to 1.6 for eight in ten. Such cells' Young's moduli average about a fifth under the measured ones, so the speeds are probably a tenth low.", "longitudinal_and_transverse_speeds_km_per_s": [5.56, 2.86], "at_300_k_w_per_m_k": 0.97, "at_high_temperature_w_per_m_k": 1.1}, "thermodynamics": {"method": "Our harmonic sums over the same r²SCAN+rVV10 modes of our DFT code, at constant volume.", "known_error": "They weren't checked against measurements. They leave out anharmonicity, expansion, the glass transition and the configurational entropy.", "heat_capacity_j_per_g_k": {"100 K": 0.196, "150 K": 0.297, "200 K": 0.378, "250 K": 0.44, "300 K": 0.487, "400 K": 0.549, "500 K": 0.585, "600 K": 0.608}, "vibrational_entropy_at_300_k_j_per_k_and_mole_of_atoms": 18.8, "zero_point_energy_mev_per_atom": 73.5}, "vibrations": {"method": "Our sums over the same harmonic r²SCAN+rVV10 modes and Allen–Feldman diffusivities of our DFT code, with the cells pooled. A participation ratio is 1 where all atoms share a mode's energy equally.", "known_error": "They weren't checked against measurements. In four cells of various glasses, VASP's wavenumbers agreed within about 5 cm⁻¹ (root mean square). So small a cell describes the lowest band poorly, and overstates a localised mode's participation ratio.", "columns": ["per cent of the modes", "their mean diffusivity in mm²/s", "per cent of the conductivity at 300 K", "their mean participation ratio at Γ", "per cent of the infrared intensity at Γ, by the Born charges of every cell"], "by_wavenumber_per_cm": {"0 to 100": [8.6, 0.609, 18.9, 0.17, 1.5], "100 to 200": [16.7, 0.413, 24.0, 0.33, 7.8], "200 to 300": [16.2, 0.366, 19.2, 0.44, 11.5], "300 to 400": [15.2, 0.361, 15.9, 0.42, 16.8], "400 to 500": [12.0, 0.355, 10.8, 0.38, 12.6], "500 to 600": [8.3, 0.27, 4.8, 0.31, 11.3], "600 to 700": [7.4, 0.203, 2.6, 0.22, 12.4], "700 to 800": [8.7, 0.196, 2.3, 0.2, 16.6], "800 to 900": [5.6, 0.226, 1.4, 0.14, 7.9], "900 to 1000": [1.1, 0.106, 0.1, 0.05, 1.5], "1000 to 1100": [0.1, 0.014, 0.0, 0.02, 0.1]}}, "dielectric_response": {"method": "Perturbation theory in r²SCAN+rVV10 by our DFT code, on a shifted 2×2×2 mesh, with the ions' part from the harmonic modes at Γ. One soft mode can dominate that part in a cell, so these are medians over every cell.", "known_error": "These weren't themselves checked against measurements. In 356 oxide cells both constants were a median 2% above those of a method in VASP, whose static constant erred by about 25% against measured oxides. That one was 1.6 to 1.8 times too high for five of nine films with much La or Zr, and only 0.4 to 0.6 of the four highest measured constants, those of Nb₂O₅, SrTa₂O₆, LaLuO₃ and a bismuth borate.", "electronic_dielectric_constant": 3.52, "static_dielectric_constant": 16.7, "mean_born_charges_e": {"Al": 2.69, "La": 4.04, "O": -2.16, "Ti": 4.11, "Y": 3.67}}, "run_times": ["r²SCAN+rVV10 relaxation, perturbation theory with a field and Allen–Feldman sums in our DFT code, 6 runs (96 to 99 atoms): 433 to 598 s each on 16 vCPUs (AMD EPYC)."]}